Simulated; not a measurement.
{"material": "amorphous Ti₀.₇Hf₀.₃O₂ on InSb", "family": "amorphous insulators on silicon, germanium and other cubic channels", "design": {"channel": "InSb", "host": "Ti", "guest": "Hf", "share": 0.3, "nitrogen": 0}, "what": "one cell of amorphous Ti₀.₇Hf₀.₃O₂", "formula": "Hf10Ti24O68", "method": "Quenched from the melt with the learned potential PET-MAD, which also gave the vibrations, and relaxed with its cell in r²SCAN (our DFT code). The gap with vibrations is from one snapshot, so its difference from the gap at rest is noisy. A gap is at Γ. It passes over one filled level for every 20 anions, and up to as many empty ones that are spread over fewer than ten atoms. The number of empty levels that are passed over is 0 in r²SCAN, 0 in HSE06, and in dielectric-dependent PBE0 0 at rest and 2 in the snapshot. So those four gaps may not all end on the same level. With no empty level passed over in each, and the same filled ones, the gaps would be 3.17, 4.34, 4.78 and 4.40 eV. Our DFT code is version 0.2.0, and VASP is version 6.6.1, in our patched build r10. PET-MAD gives forces in two ways, as the gradient of its energy and by a quicker direct prediction, which needn't agree with it. This cell was quenched with the gradient, and the glasses in the method's own check against measurements with the direct forces. The optical permittivity is from r²SCAN in VASP.", "check_against_measurements": {"summary": "This method failed its check, against internal photoemission from one group on 12 channels and photoemission from seven groups on silicon. Between channels, a change in the insulator's conduction edge over the channel's valence edge was 0.68 eV off (root mean square), where 0.5 was allowed and predicting no change gives 0.70. A change of insulator was 0.69 eV off for electrons, against 0.64, and 0.87 for holes, against 0.92. Without silica, both were about twice as far off as predicting no change. Against internal photoemission, the conduction edges of insulators other than silica lay 0.5 eV too low on silicon, on average, and 0.5 eV too high on germanium. Barriers for holes were 0.7 eV too high on average, and Al₂O₃'s and HfO₂'s on silicon 0.9 to 2.3 eV too high. Nine of the alloy channels weren't compared, SiGe among them. The channel's gap, which the barrier for electrons subtracts, is unchecked, as are the density, the permittivity and the bonds.", "properties": {}}, "caveats": ["By our own rule, a cell is partly crystallised if its cations' strongest Bragg peak is over half a perfect crystal's. Glassy ones have 0.15 to 0.4 of it, and some lie between.", "The hybrid's gaps of these glasses can miss those of real films by about 2 eV either way. Silica's is 9.9 eV against a measured 8.9 (Afanas'ev and Stesmans, 2000)."], "quench_ps": 13.8, "partly_crystallised": false, "density_g_cm3": 5.087, "optical_permittivity_zz": 4.631, "gap_ev": {"r2scan": 3.166, "hse06": 4.338, "dielectric_dependent_pbe0": 4.778, "dielectric_dependent_pbe0_with_vibrations": 4.744}, "cations": {"Hf": {"anions_around": 6.3, "median_bond_angstrom": 2.1}, "Ti": {"anions_around": 5.417, "median_bond_angstrom": 1.942}}, "largest_force_left_ev_angstrom": 0.063, "structure_from_learned_potential": {"lattice_angstrom": [[11.024, 0.0, 0.0], [0.0, 11.024, 0.0], [0.0, 0.0, 11.024]], "sites_fractional": [["O", 0.6576, 0.1917, 0.9713], ["O", 0.0509, 0.8769, 0.6737], ["O", 0.6735, 0.7618, 0.0157], ["O", 0.9084, 0.6186, 0.054], ["Ti", 0.7153, 0.0202, 0.5633], ["Ti", 0.0316, 0.0517, 0.6418], ["O", 0.9605, 0.6922, 0.5014], ["Ti", 0.0018, 0.7071, 0.9528], ["O", 0.1831, 0.8647, 0.4597], ["O", 0.2753, 0.2631, 0.2275], ["Hf", 0.3655, 0.3602, 0.7174], ["O", 0.1942, 0.2608, 0.0266], ["Ti", 0.3202, 0.0768, 0.8187], ["O", 0.7231, 0.7902, 0.7496], ["O", 0.6569, 0.9836, 0.3932], ["Hf", 0.6176, 0.1488, 0.3255], ["Ti", 0.3011, 0.693, 0.1369], ["Ti", 0.2137, 0.8673, 0.6417], ["O", 0.9342, 0.3492, 0.5761], ["Ti", 0.644, 0.4487, 0.2526], ["O", 0.4099, 0.6332, 0.0037], ["Ti", 0.9202, 0.3562, 0.7379], ["O", 0.8058, 0.3968, 0.1012], ["Hf", 0.8883, 0.7757, 0.6483], ["O", 0.7394, 0.7367, 0.5274], ["O", 0.0102, 0.1138, 0.4943], ["O", 0.4823, 0.21, 0.426], ["O", 0.3983, 0.1138, 0.986], ["O", 0.4539, 0.1373, 0.7537], ["O", 0.9884, 0.1657, 0.7571], ["O", 0.7181, 0.2939, 0.2815], ["O", 0.498, 0.7354, 0.7895], ["O", 0.3803, 0.3802, 0.9814], ["Hf", 0.1986, 0.4461, 0.9666], ["O", 0.5479, 0.341, 0.7495], ["O", 0.6977, 0.0756, 0.1626], ["O", 0.2902, 0.504, 0.8162], ["O", 0.4864, 0.7175, 0.5038], ["O", 0.5209, 0.3697, 0.1485], ["O", 0.2388, 0.101, 0.4002], ["Ti", 0.0896, 0.1988, 0.8955], ["Ti", 0.1689, 0.4636, 0.2882], ["Hf", 0.0831, 0.7285, 0.3663], ["Hf", 0.3998, 0.561, 0.4437], ["O", 0.8474, 0.502, 0.7505], ["O", 0.1649, 0.0369, 0.1845], ["O", 0.1523, 0.6336, 0.9472], ["Ti", 0.5451, 0.8613, 0.4216], ["O", 0.7534, 0.1649, 0.4762], ["Ti", 0.3247, 0.2476, 0.4223], ["Ti", 0.3809, 0.2488, 0.0992], ["O", 0.3102, 0.4143, 0.3767], ["O", 0.2494, 0.5296, 0.1445], ["O", 0.1643, 0.0413, 0.9254], ["O", 0.3934, 0.4951, 0.6017], ["O", 0.1884, 0.8074, 0.2186], ["O", 0.0783, 0.3251, 0.3453], ["O", 0.4104, 0.9296, 0.3608], ["Ti", 0.6207, 0.8219, 0.8763], ["Hf", 0.0937, 0.2177, 0.1824], ["O", 0.2433, 0.2311, 0.8081], ["O", 0.624, 0.5026, 0.9142], ["O", 0.2281, 0.6154, 0.3817], ["Hf", 0.8034, 0.2159, 0.102], ["O", 0.5564, 0.4912, 0.3765], ["O", 0.054, 0.3728, 0.8609], ["O", 0.0581, 0.4084, 0.1301], ["O", 0.8618, 0.9541, 0.599], ["Hf", 0.3176, 0.7069, 0.8438], ["Ti", 0.1625, 0.9286, 0.0517], ["O", 0.9708, 0.1835, 0.0234], ["O", 0.6571, 0.7656, 0.3059], ["O", 0.9165, 0.7822, 0.2942], ["O", 0.9218, 0.1836, 0.2477], ["O", 0.1966, 0.0463, 0.6607], ["O", 0.2831, 0.8185, 0.0055], ["Ti", 0.2503, 0.9603, 0.3328], ["O", 0.6939, 0.0903, 0.7075], ["O", 0.2359, 0.7113, 0.6808], ["Ti", 0.5983, 0.7184, 0.6368], ["O", 0.7658, 0.2991, 0.7821], ["Ti", 0.8106, 0.6959, 0.3749], ["O", 0.0214, 0.8582, 0.0187], ["O", 0.0319, 0.5671, 0.2885], ["O", 0.6275, 0.562, 0.6547], ["O", 0.5166, 0.9007, 0.1247], ["O", 0.6051, 0.5765, 0.1432], ["Ti", 0.5822, 0.7494, 0.1588], ["Ti", 0.6849, 0.456, 0.7708], ["Ti", 0.6156, 0.1879, 0.8075], ["Ti", 0.556, 0.0472, 0.0604], ["O", 0.9459, 0.7132, 0.8061], ["Hf", 0.9159, 0.2446, 0.4284], ["O", 0.2916, 0.2777, 0.5758], ["O", 0.797, 0.5439, 0.2975], ["O", 0.3145, 0.898, 0.7816], ["O", 0.5779, 0.9068, 0.5826], ["O", 0.4833, 0.1432, 0.1898], ["Ti", 0.5082, 0.4936, 0.0264], ["O", 0.4254, 0.7019, 0.2373], ["Ti", 0.9167, 0.5035, 0.1634], ["O", 0.5882, 0.9782, 0.9016]]}, "structure_after_r2scan": {"lattice_angstrom": [[10.686, -0.015, -0.486], [-0.015, 11.288, -0.129], [-0.486, -0.129, 10.906]], "sites_fractional": [["O", 0.659, 0.1936, 0.9558], ["O", 0.0615, 0.8813, 0.6878], ["O", 0.6812, 0.7571, 0.02], ["O", 0.8798, 0.6004, 0.0436], ["Ti", 0.717, 0.014, 0.5593], ["Ti", 0.0243, 0.0519, 0.637], ["O", 0.9769, 0.6924, 0.5043], ["Ti", 0.9846, 0.6957, 0.9643], ["O", 0.1752, 0.8772, 0.4577], ["O", 0.2899, 0.2809, 0.232], ["Hf", 0.3413, 0.3709, 0.7401], ["O", 0.1984, 0.2576, 0.0301], ["Ti", 0.3194, 0.0775, 0.8089], ["O", 0.7458, 0.7898, 0.7549], ["O", 0.6341, 0.9863, 0.3863], ["Hf", 0.6188, 0.1553, 0.3317], ["Ti", 0.2893, 0.6937, 0.1384], ["Ti", 0.2198, 0.8756, 0.6408], ["O", 0.935, 0.3618, 0.571], ["Ti", 0.6512, 0.4472, 0.2694], ["O", 0.4293, 0.6511, 0.0156], ["Ti", 0.9082, 0.3671, 0.7294], ["O", 0.8024, 0.3833, 0.1164], ["Hf", 0.9092, 0.7678, 0.6554], ["O", 0.7515, 0.7126, 0.5353], ["O", 0.0078, 0.1171, 0.4932], ["O", 0.4816, 0.2048, 0.4331], ["O", 0.3983, 0.1158, 0.9775], ["O", 0.4549, 0.1258, 0.7451], ["O", 0.9773, 0.169, 0.7445], ["O", 0.7312, 0.3038, 0.3226], ["O", 0.51, 0.7396, 0.7857], ["O", 0.3766, 0.3812, 0.9659], ["Hf", 0.1874, 0.4501, 0.9843], ["O", 0.5264, 0.3415, 0.7454], ["O", 0.6986, 0.0909, 0.1657], ["O", 0.2629, 0.5359, 0.8444], ["O", 0.4808, 0.7221, 0.4936], ["O", 0.5286, 0.3672, 0.1476], ["O", 0.2104, 0.1179, 0.365], ["Ti", 0.0851, 0.1992, 0.8893], ["Ti", 0.1886, 0.46, 0.2932], ["Hf", 0.0993, 0.7202, 0.374], ["Hf", 0.4179, 0.5503, 0.4854], ["O", 0.8277, 0.5074, 0.7466], ["O", 0.1622, 0.0284, 0.1597], ["O", 0.1268, 0.6222, 0.0195], ["Ti", 0.5315, 0.8518, 0.3939], ["O", 0.7651, 0.1509, 0.4788], ["Ti", 0.3196, 0.2469, 0.4306], ["Ti", 0.3839, 0.2534, 0.0967], ["O", 0.3269, 0.4115, 0.4018], ["O", 0.2831, 0.5227, 0.157], ["O", 0.1499, 0.0384, 0.9042], ["O", 0.3574, 0.5069, 0.6379], ["O", 0.1847, 0.8008, 0.2238], ["O", 0.0917, 0.3303, 0.3517], ["O", 0.3911, 0.9405, 0.3553], ["Ti", 0.6396, 0.8237, 0.8768], ["Hf", 0.1079, 0.2115, 0.1912], ["O", 0.2334, 0.2299, 0.8077], ["O", 0.6123, 0.505, 0.9081], ["O", 0.2516, 0.6118, 0.3916], ["Hf", 0.8093, 0.2107, 0.0904], ["O", 0.5664, 0.4914, 0.3892], ["O", 0.0435, 0.3728, 0.8617], ["O", 0.0649, 0.4032, 0.1314], ["O", 0.8673, 0.9427, 0.5915], ["Hf", 0.3316, 0.7116, 0.8373], ["Ti", 0.1477, 0.9277, 0.0224], ["O", 0.9719, 0.18, 0.0168], ["O", 0.6605, 0.7648, 0.3043], ["O", 0.9243, 0.7705, 0.2921], ["O", 0.9316, 0.1832, 0.2456], ["O", 0.2011, 0.0493, 0.6547], ["O", 0.2626, 0.8064, 0.9935], ["Ti", 0.2292, 0.9634, 0.3229], ["O", 0.6954, 0.0828, 0.7046], ["O", 0.2465, 0.7208, 0.6681], ["Ti", 0.612, 0.7266, 0.6267], ["O", 0.7501, 0.3068, 0.7562], ["Ti", 0.8181, 0.6933, 0.3738], ["O", 0.9982, 0.8552, 0.0035], ["O", 0.0481, 0.5645, 0.2824], ["O", 0.5926, 0.5615, 0.6364], ["O", 0.5224, 0.9025, 0.1196], ["O", 0.6104, 0.573, 0.154], ["Ti", 0.5741, 0.7426, 0.1443], ["Ti", 0.6622, 0.4607, 0.7582], ["Ti", 0.6149, 0.1919, 0.7906], ["Ti", 0.5535, 0.0442, 0.0579], ["O", 0.9851, 0.6865, 0.8027], ["Hf", 0.9142, 0.2526, 0.422], ["O", 0.2924, 0.2776, 0.5857], ["O", 0.8111, 0.5421, 0.3019], ["O", 0.3255, 0.9035, 0.7884], ["O", 0.5898, 0.8909, 0.5679], ["O", 0.478, 0.1429, 0.188], ["Ti", 0.5091, 0.496, 0.0282], ["O", 0.4267, 0.7338, 0.2393], ["Ti", 0.9191, 0.4995, 0.162], ["O", 0.6019, 0.9724, 0.909]]}, "run_times": ["r²SCAN and HSE06 on the channel's crystal in our DFT code (8 atoms): 59 s on 16 vCPUs (AMD EPYC).", "melt and quench of the insulator on the channel with PET-MAD, 10 runs (280 atoms): 1,300 to 1,727 s each on 16 vCPUs (AMD EPYC, Intel Xeon).", "r²SCAN relaxation of the stack in our DFT code, 10 runs (280 atoms): 695 to 1,142 s each on 16 vCPUs (AMD EPYC, Intel Xeon).", "melt, quench and vibrations of the glass with PET-MAD, on its energy's gradient, 6 runs (102 atoms): 4,078 to 4,319 s each on 4 vCPUs (AMD EPYC).", "r²SCAN relaxation of the glass in our DFT code, 6 runs (102 atoms): 180 to 432 s each on 16 vCPUs (AMD EPYC).", "levels of the glass in our DFT code, once with HSE06 and twice with dielectric-dependent PBE0, 6 runs (102 atoms): 377 to 1,117 s each on 16 vCPUs (AMD EPYC, Intel Xeon)."]}